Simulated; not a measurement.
{"formula": "Zn2SnF6", "space_group": "P-31m", "property": "Seebeck coefficient against doping and temperature", "of": {"carriers": "electrons"}, "method": {"name": "Boltzmann equation at a constant relaxation time, on r²SCAN's bands with spin–orbit coupling", "program": "The DFT code and BoltzTraP2 26.3.1", "known_error": "In our only tests with gaps over 1 eV in r²SCAN, on three oxides and TiCoSb, whose gaps reach 2.2 eV, it fell short of all 14 measured coefficients, typically by a third."}, "notes": ["BoltzTraP2 interpolated the bands from 98 k-points that symmetry leaves distinct, and misses further points near the edges by about 1 meV.", "Each mass is that of one parabolic band with as many electrons and the same conductivity or Seebeck coefficient.", "The values without an axis are for grains of all orientations side by side.", "While one sign of carrier conducts, the coefficient depends on how the relaxation time changes with energy, and not on its length. The second set of values has scattering in proportion to the density of states, which in doped crystals missed measurements by more, nearly always falling short, and sometimes had the wrong sign.", "Doping only moves the Fermi level in the static crystal's bands, which is crude at 10²¹ per cm³. Phonon drag and polarons are left out, and whether the crystal can be so doped or so heated isn't calculated.", "The remaining notes are on the crystal's structure and ground state.", "The gap of a halide in r²SCAN is typically 25 to 35% too narrow, by our tests."], "caution": "Some of these results are doubtful; see the notes after them.", "structure": {"cell": {"a": 5.332, "c": 5.109}, "sites": [["Zn", "2c", "1/3", "2/3", 0], ["Sn", "1b", 0, 0, 0.5], ["F", "6k", 0.3628, 0, 0.2165]], "relaxed_in": "r²SCAN", "starting_structure": "a calculated one from the Alexandria database"}, "values": {"net_doping_per_cm3": [1e+18, 1e+19, 1e+20, 1e+21], "seebeck_coefficient_microvolt_per_K": {"300 K": [-419, -227, -77, null], "600 K": [-510, -314, -137, null], "900 K": [-567, -370, -185, -86]}, "seebeck_coefficient_with_scattering_by_density_of_states_microvolt_per_K": {"300 K": [-369, -183, -49, null], "600 K": [-460, -265, -96, null], "900 K": [-510, -314, -131, 14]}, "seebeck_coefficient_by_axis_microvolt_per_K": {"a": {"300 K": [-420, -228, -77, null], "600 K": [-511, -315, -138, null], "900 K": [-568, -371, -186, -83]}, "c": {"300 K": [-419, -226, -75, null], "600 K": [-508, -312, -135, null], "900 K": [-565, -368, -184, -91]}}, "conductivity_over_relaxation_time_1e18_per_ohm_m_s": {"300 K": [0.049, 0.49, 4.7, null], "600 K": [0.047, 0.47, 4.5, null], "900 K": [0.045, 0.45, 4.3, 33]}, "conductivity_over_relaxation_time_by_axis_1e18_per_ohm_m_s": {"a": {"300 K": [0.047, 0.47, 4.5, null], "600 K": [0.045, 0.45, 4.4, null], "900 K": [0.043, 0.43, 4.2, 32]}, "c": {"300 K": [0.054, 0.53, 5.0, null], "600 K": [0.051, 0.51, 4.9, null], "900 K": [0.049, 0.48, 4.6, 35]}}, "fermi_level_above_the_conduction_band_bottom_eV": {"300 K": [-0.06, 0.01, 0.13, null], "600 K": [-0.18, -0.05, 0.11, null], "900 K": [-0.32, -0.13, 0.08, 0.47]}, "conductivity_mass_in_electron_masses": {"300 K": [0.57, 0.58, 0.6, null], "600 K": [0.6, 0.6, 0.62, null], "900 K": [0.62, 0.63, 0.65, 0.86]}, "seebeck_mass_in_electron_masses": {"300 K": [0.56, 0.56, 0.57, null], "600 K": [0.57, 0.57, 0.58, null], "900 K": [0.59, 0.59, 0.61, 1.0]}, "highest_power_factor_over_relaxation_time_1e10_W_per_m_K2_s": {"300 K": 3.1, "600 K": 12, "900 K": 24}, "doping_at_that_power_factor_per_cm3": {"300 K": 4e+19, "600 K": 1e+21, "900 K": 1e+21}, "seebeck_coefficient_at_that_power_factor_microvolt_per_K": {"300 K": -130, "600 K": -59, "900 K": -86}, "with_a_coefficient_of_at_least_100_microvolt_per_K": {"highest_power_factor_over_relaxation_time_1e10_W_per_m_K2_s": {"600 K": 8.5, "900 K": 18}, "doping_at_that_power_factor_per_cm3": {"600 K": 1e+20, "900 K": 5e+20}, "seebeck_coefficient_at_that_power_factor_microvolt_per_K": {"600 K": -134, "900 K": -101}}, "gap_of_these_bands_eV": 3.5}, "ground_state": {"method": "r²SCAN", "program": "dft", "energy_above_hull_meV_per_atom": 48, "magnetic_order": "none"}, "notes_on_the_results": {"notes": ["The bands have a gap of 3.50 eV, against a gap of 3.52 eV without spin–orbit coupling.", "Within 0.3 eV of their bottom, the conduction bands have minima at A (one valley). Valleys with a barrier of under 15 meV between them count as one.", "A null Seebeck coefficient at one doping is where the Fermi level would lie over 0.5 eV beyond the gap, which wasn't calculated.", "The highest power factor is sought among the dopings of 10¹⁷ to 10²¹ per cm³ that give the coefficient the carriers' own sign, and leave the Fermi level within 0.5 eV of the gap. At 600 and 900 K it is still rising at one of those limits. At 600 and 900 K its coefficient is under 100 μV/K in size, so the carriers' own conduction of heat would leave a poor thermoelectric."]}, "run_times": {"this_property": ["r²SCAN+SOC single point with band energies, 2 runs (9 atoms, 81 k-points): 9 s (bands at 52 k-points) and 13 s (bands at 86 k-points) on 16 vCPUs (Intel Xeon).", "BoltzTraP2, band interpolation and Boltzmann transport (9 atoms, 3 bands, 98 irreducible k-points): 3 s on 4 vCPUs (AMD EPYC).", "BoltzTraP2, band interpolation and search for valleys (9 atoms, 3 bands, 98 irreducible k-points): 2 s on 4 vCPUs (AMD EPYC).", "Together these used 6.2 vCPU-minutes."]}}